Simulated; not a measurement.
{"formula": "Mg2Ru5AlP2", "space_group": "P4/mbm", "property": "optical response and colour of a metal", "method": {"name": "r²SCAN", "program": "dft", "known_error": "In our tests on 21 metals, its reflectance near 633 nm missed the measured one by 4 percentage points in the median, but by 19 to 28 in copper, TiN and AuAl₂, and in an earlier test by 38 in VN."}, "notes": ["The spectrum is that of independent particles, without local fields or spin–orbit coupling. The free electrons' damping isn't calculated, but taken as 0.1 eV. The transitions between bands are smeared by 0.1 eV, and their lifetimes, which would smooth peaks and dips, are left out.", "A reflectance is a flat surface's at normal incidence, and the colour is that of its mirror reflection in daylight. They and ε are means over polarisations. The film is free-standing and has that mean ε, and the sunlight is AM1.5G. The sphere is far smaller than the wavelength, and a value for a range is a mean over photon energy. The dip is the lowest clear local minimum from 390 to 750 nm, and its place is only rough.", "The lowest plasmon is taken as the first energy at which ε₁ rises through zero with an ε₂ under 2, or under 5 if that zero is sharp. The strongest peak of energy loss can lie far higher. Over 8 eV ε₁ often grazes zero, so the plasmon can be many eV wide, and another zero could have counted. Its energy hasn't been tested against measurement."], "structure": {"cell": {"a": 9.661, "c": 3.049}, "sites": [["Mg", "4g", 0.1725, 0.6725, 0], ["Ru", "2c", 0, 0.5, 0.5], ["Ru", "8j", 0.0723, 0.2061, 0.5], ["Al", "2a", 0, 0, 0], ["P", "4g", 0.3691, 0.8691, 0]], "relaxed_in": "r²SCAN", "starting_structure": "a calculated one from the Alexandria database"}, "values": {"unscreened_plasma_energy_of_free_electrons_eV": 3.67, "least_unscreened_plasma_energy_over_polarisations_eV": 2.94, "polarisation_of_plasmon_and_onset": "along c", "lowest_plasmon_eV": 21.38, "interband_onset_eV": null, "reflectance_percent": {"450 nm": 39, "550 nm": 44, "633 nm": 41, "650 nm": 40}, "permittivity_at_633_nm": {"ε1": 4.4, "ε2": 13}, "dip_in_reflectance": {"wavelength_nm": 420, "reflectance_percent": 35}, "interband_ε2": {"0.5 eV": 69, "0.75 eV": 26, "1 eV": 19, "1.25 eV": 16, "1.5 eV": 14, "2 eV": 13, "3 eV": 9.2, "5 eV": 7.1}, "colour_CIELAB": {"L*": 71, "a*": -4, "b*": 5, "C*": 6}, "sunlight_absorbed_by_an_opaque_piece_percent": 48, "daylight_through_a_10_nm_film_percent": 33, "width_of_hyperbolic_range_eV": 0.0, "absorption_of_a_small_sphere_in_water_um2_per_um3": {"400 to 700 nm": 16, "700 to 1350 nm": 9.1}, "mean_interband_ε2_from_800_to_2500_nm": 24}, "ground_state": {"method": "r²SCAN", "program": "dft", "energy_above_hull_meV_per_atom": 33, "magnetic_order": "none"}, "notes_on_the_results": {"notes": ["The free electrons' plasma energy is 3.67 eV (2.9 across c and 4.8 along c). The plasmon is given for light polarised along c, where the crystal conducts best. That polarisation's ε₁ first rises through zero at 1.29 eV, but with an ε₂ of 9.6 that is too damped to count as a plasmon. The lowest zero that is sharp, or has little loss, is the plasmon at 21.38 eV.", "Up to 8 eV, the mean ε₂ of the transitions between bands has local peaks of 13 at 3.4 eV and 9.0 at 5.6 eV. For light polarised along c, the ε₂ of the transitions between bands is already over 1 at 0.3 eV, the lowest energy that is looked at, so no onset is given. A clear window, in which it stays under 1 just above the plasmon, is looked for only where the plasmon lies under 5 eV.", "At 633 nm, by axis, ε is 4.5 + 9.8i across c and 4.0 + 20i along c. Depending on the polarisation, it reflects 36% across c and 50% along c, a contrast of 14 points.", "Between 0.5 and 5 eV, a small sphere of it in water absorbs with its most prominent peak at 4.44 eV, where its cross-section for each volume is 47 μm² per μm³ and ε is 0.68 + 6.4i for the polarisation that absorbs most. The sphere's plasmon needs ε₁ near −3.5 and a small ε₂.", "From 1.29 eV to 1.75 eV, ε₁ is negative for one polarisation and positive for another, and that is the widest of several such stretches. But to count as hyperbolic it has to be larger in size than ε₂ in both, and no such range is 0.05 eV wide. Within that stretch it comes nearest at 1.56 eV, where ε is −6.2 + 13i across c and 5.9 + 13i along c."]}, "run_times": {"this_property": ["r²SCAN single point with independent-particle optics (20 atoms, 224 k-points, 112-point k-mesh for the optics, 254 bands, k·p interpolation between the k-points): 6.0 min on 4 vCPUs (Intel Xeon)."]}}